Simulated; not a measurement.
{"formula": "Ba(IO3)2·H2O", "space_group": "C2/c", "property": "large polarons", "method": {"name": "r²SCAN, by Fröhlich's model and Feynman's solution of it, from the band masses, the Born charges and the vibrations at Γ", "program": "dft", "known_error": "In our tests on six simple semiconductors and halides, the electrons' coupling lay within 20% of the value that follows from measurements in five (listed by Devreese, arXiv:cond-mat/0004497) and was half of it in CuCl (whose measured phonon we took from memory), and holes, edges of d or f bands and compounds of Pb, Bi or Po weren't tested."}, "notes": ["The values leave out spin–orbit coupling.", "The remaining notes are on the crystal's structure and ground state.", "The gap in r²SCAN is typically 20 to 30% too narrow, by our tests."], "caution": "Some of these results are doubtful; see the notes after them.", "values": {"electron_frohlich_coupling": null, "electron_polaron_binding_meV": null, "electron_polaron_mass_m_e": null, "hole_frohlich_coupling": null, "hole_polaron_binding_meV": null, "hole_polaron_mass_m_e": null, "mean_longitudinal_polar_phonon_meV": null}, "structure": {"cell": {"a": 13.22, "b": 8.024, "c": 9.031, "beta": 131.3}, "sites": [["Ba", "4e", 0, 0.14, 0.25], ["H", "8f", 0.033, 0.2647, 0.8625], ["I", "8f", 0.1861, 0.4641, 0.6961], ["O", "4e", 0, 0.8045, 0.25], ["O", "8f", 0.0871, 0.3444, 0.0926], ["O", "8f", 0.1467, 0.0493, 0.6335], ["O", "8f", 0.1847, 0.4076, 0.5007]], "relaxed_in": "r²SCAN", "starting_structure": "a measured one from the Crystallography Open Database"}, "ground_state": {"method": "r²SCAN", "program": "dft", "energy_above_hull_meV_per_atom": 0, "magnetic_order": "none"}, "notes_on_the_results": {"notes": ["A vibration at Γ is too near zero to tell whether the crystal would distort. It lies at 15i cm⁻¹, and its kinetic energy is 86% O and 12% I. The model can't be solved with that vibration. ε∞, which doesn't depend on the vibrations, is 3.21."]}, "run_times": {"this_property": ["r²SCAN DFPT Γ-point phonons, permittivity and Born charges with their ground state (24 atoms, 3×3×3 k-mesh, further k-points of its own for the field's response): 44 s on 16 vCPUs (AMD EPYC).", "r²SCAN single point with band energies, 2 runs (24 atoms, 3×3×3 k-mesh): 14 s (bands at 189 k-points) and 21 s (bands at 196 k-points) on 16 vCPUs (AMD EPYC).", "Together these used 21 vCPU-minutes."]}}